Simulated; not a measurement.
{"formula": "WRu5Ga4", "space_group": "P4/mmm", "property": "relaxed structure and formation energy", "method": {"name": "r²SCAN", "program": "dft", "known_error": "On alloys and other crystals with few anions or none in our tests, it missed measured formation enthalpies by 0.05 eV per atom and volumes by 1.5% on average. Its competing phases and elements may have used any of our builds. Put on one zero, their energies agreed within 0.13 meV per atom in nine of ten, but about one magnetic run in fifty ended in another state."}, "notes": ["A learned potential took the relaxation's first steps, and DFT finished it. No distortion of lower symmetry was looked for, except any that an order of spins or orbitals brings, so the crystal may be unstable against one.", "The values with spin–orbit coupling rest on a further run, with no atom moved. All the others leave it out.", "The hull is built from a list of measured and predicted phases of these elements, in the same method. Most of those were relaxed by a learned potential and then loosely by DFT, which in a few left the potential's cell as it was.", "In our tests the cohesive energies of 22 transition metals missed by 0.4 eV per atom on average, and a compound carries its elements' errors in proportion.", "The states at the Fermi level are averaged over about 0.1 eV.", "A label such as Ru1 counts that element's sites, in the structure's order.", "The formation energy is relative to bcc W, hcp Ru and α-Ga.", "Our list of phases has no other structure of this formula, so none was compared."], "structure": {"cell": {"a": 3.017, "c": 15.121}, "sites": [["W", "1a", 0, 0, 0], ["Ru", "1d", 0.5, 0.5, 0.5], ["Ru", "2h", 0.5, 0.5, 0.1034], ["Ru", "2h", 0.5, 0.5, 0.3009], ["Ga", "2g", 0, 0, 0.208], ["Ga", "2g", 0, 0, 0.4019]], "relaxed_in": "r²SCAN", "before_relaxation": {"source": "a calculated one from the Alexandria database", "space_group": "P4/mmm", "cell": {"a": 3.039, "c": 15.348}, "sites": [["W", "1a", 0, 0, 0], ["Ru", "1d", 0.5, 0.5, 0.5], ["Ru", "2h", 0.5, 0.5, 0.1041], ["Ru", "2h", 0.5, 0.5, 0.3018], ["Ga", "2g", 0, 0, 0.2073], ["Ga", "2g", 0, 0, 0.4013]]}}, "values": {"formation_energy_eV_per_atom": -0.287, "energy_above_hull_meV_per_atom": 48, "cohesive_energy_eV_per_atom": 5.37, "band_gap_eV": 0.0, "states_at_fermi_level_per_eV_per_atom": 0.77, "unenhanced_sommerfeld_coefficient_mJ_per_K2_per_mol_of_atoms": 1.82, "density_g_per_cm3": 11.68, "volume_Å3_per_atom": 13.77, "magnetic_order": "none", "formation_energy_with_spin_orbit_eV_per_atom": -0.284, "band_gap_with_spin_orbit_eV": 0.0, "states_at_fermi_level_with_spin_orbit_per_eV_per_atom": 0.77, "dimensions_of_bonding": 3, "is_polar": false, "nearest_neighbours_Å": {"Ru–Ga": 2.55, "W–Ru": 2.65}, "neighbours": {"W": "8 Ru at 2.65 Å and 4 W at 3.02 Å", "Ru1": "8 Ga at 2.60 Å and 6 Ru (2 at 3.01 and 4 at 3.02 Å)", "Ru2": "4 W at 2.65 Å, 4 Ga at 2.66 Å and 6 Ru (1 at 2.99, 4 at 3.02 and 1 at 3.13 Å)", "Ru3": "8 Ga (4 at 2.55 and 4 at 2.62 Å) and 6 Ru (1 at 2.99, 1 at 3.01 and 4 at 3.02 Å)", "Ga1": "8 Ru (4 at 2.55 and 4 at 2.66 Å) and 5 Ga (1 at 2.93 and 4 at 3.02 Å)", "Ga2": "8 Ru (4 at 2.60 and 4 at 2.62 Å) and 6 Ga (1 at 2.93, 1 at 2.97 and 4 at 3.02 Å)"}, "shortest_distances_of_other_pairs_Å": {"W–Ga": 3.15}, "lowest_mixture_of_other_formulas": [{"formula": "WRu4Ga3", "space_group": "R-3m", "share_of_atoms": 0.8, "formation_energy_eV_per_atom": -0.337, "structure_is_from": "Alexandria"}, {"formula": "RuGa2", "space_group": "Fddd", "share_of_atoms": 0.15, "formation_energy_eV_per_atom": -0.439, "structure_is_from": "the Materials Project"}, {"formula": "Ru", "share_of_atoms": 0.05}], "energy_above_that_mixture_meV_per_atom": 48}, "notes_on_the_results": {"notes": ["No lower state came from starting with parallel or opposed spins."]}, "run_times": {"relaxation_and_ground_state": ["The learned potential PET-MAD, first guess at the structure, which DFT may not use (10 atoms): 13 s on 4 vCPUs (AMD EPYC).", "r²SCAN single point, 10 runs: from 9 s (10 atoms, 256 k-points, light settings) to 1.9 min (20 atoms, 128 k-points, spin-polarised, light settings) on 4 vCPUs (AMD EPYC), summing to 5.4 min.", "r²SCAN single point (20 atoms, 128 k-points, spin-polarised, light settings): 16 s on 16 vCPUs (AMD EPYC).", "r²SCAN relaxation (10 atoms, 288 k-points, 4 steps): 17 s on 4 vCPUs (AMD EPYC).", "r²SCAN single point with band energies (10 atoms, 324 k-points, bands at 162 k-points): 9 s on 16 vCPUs (AMD EPYC).", "r²SCAN single point with density of states (10 atoms, 162 k-points, 1,296-point k-mesh for the density of states): 26 s on 4 vCPUs (AMD EPYC).", "r²SCAN+SOC single point with density of states (10 atoms, 162 k-points, 1,296-point k-mesh for the density of states): 25 s on 16 vCPUs (AMD EPYC).", "Together these used 39 vCPU-minutes."]}}